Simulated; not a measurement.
{"formula": "C12H10Cl3P", "space_group": "C2/c", "property": "electric field gradients and quadrupole couplings", "method": {"name": "r²SCAN+rVV10", "program": "dft", "known_error": "In our tests on 74 crystals, 83 quadrupole couplings of various elements lay typically 10% from the measured ones, and within 25% four times in five, though small ones can be far off."}, "notes": ["The gradients are for atoms at rest. Vzz is the tensor's principal value of largest size. A coupling is the size of eQVzz/h, for the isotope's tabulated quadrupole moment Q (Stone, IAEA, INDC(NDS)-0833, 2021). A site's number counts its element's sites in the structure's order.", "Our tests had no ²H. Where water or a CH₃, NH₃ or NH₄ group turns, a measured coupling is an average, and can be far smaller.", "The remaining notes are on the crystal's structure and ground state.", "In a crystal of molecules, the gap in r²SCAN+rVV10 was typically 35 to 45% narrower than by G₀W₀ in our tests."], "structure": {"cell": {"a": 14.406, "b": 10.604, "c": 7.879, "beta": 96.53}, "sites": [["C", "8f", 0.1099, 0.3234, 0.3033], ["C", "8f", 0.1118, 0.4423, 0.3787], ["C", "8f", 0.1922, 0.2635, 0.271], ["C", "8f", 0.1975, 0.5006, 0.4235], ["C", "8f", 0.2199, 0.0602, 0.604], ["C", "8f", 0.2226, 0.1782, 0.6815], ["H", "8f", 0.0481, 0.4898, 0.4029], ["H", "8f", 0.1531, 0.0162, 0.5633], ["H", "8f", 0.1583, 0.226, 0.7021], ["H", "8f", 0.1899, 0.1711, 0.2122], ["H", "8f", 0.1988, 0.4071, 0.9826], ["P", "4e", 0, 0.2437, 0.25], ["Cl", "4e", 0, 0.0531, 0.25], ["Cl", "8f", 0.0243, 0.2415, 0.9729]], "relaxed_in": "r²SCAN+rVV10", "starting_structure": "a measured one from the Crystallography Open Database"}, "values": {"sites": {"C1": {"Vzz_1e21_V_per_m2": -2.16, "asymmetry": 0.07}, "C2": {"Vzz_1e21_V_per_m2": 2.87, "asymmetry": 0.24}, "C3": {"Vzz_1e21_V_per_m2": 2.86, "asymmetry": 0.26}, "C4": {"Vzz_1e21_V_per_m2": 3.09, "asymmetry": 0.09}, "C5": {"Vzz_1e21_V_per_m2": 3.31, "asymmetry": 0.07}, "C6": {"Vzz_1e21_V_per_m2": 3.13, "asymmetry": 0.07}, "H1": {"Vzz_1e21_V_per_m2": 2.87, "asymmetry": 0.07, "isotope": "2H", "quadrupole_coupling_size_MHz": 0.198, "highest_NQR_line_MHz": 0.152}, "H2": {"Vzz_1e21_V_per_m2": 2.83, "asymmetry": 0.05, "isotope": "2H", "quadrupole_coupling_size_MHz": 0.196, "highest_NQR_line_MHz": 0.149}, "H3": {"Vzz_1e21_V_per_m2": 2.83, "asymmetry": 0.06, "isotope": "2H", "quadrupole_coupling_size_MHz": 0.196, "highest_NQR_line_MHz": 0.15}, "H4": {"Vzz_1e21_V_per_m2": 2.88, "asymmetry": 0.08, "isotope": "2H", "quadrupole_coupling_size_MHz": 0.199, "highest_NQR_line_MHz": 0.153}, "H5": {"Vzz_1e21_V_per_m2": 2.85, "asymmetry": 0.06, "isotope": "2H", "quadrupole_coupling_size_MHz": 0.197, "highest_NQR_line_MHz": 0.15}, "P": {"Vzz_1e21_V_per_m2": -10.6, "asymmetry": 0.43}, "Cl1": {"Vzz_1e21_V_per_m2": 33.1, "asymmetry": 0.28, "Vzz_axis": "along b (towards a neighbouring P)", "isotope": "35Cl", "quadrupole_coupling_size_MHz": 65.4, "highest_NQR_line_MHz": 33.1}, "Cl2": {"Vzz_1e21_V_per_m2": 22.5, "asymmetry": 0.04, "Vzz_axis": "towards a neighbouring P", "isotope": "35Cl", "quadrupole_coupling_size_MHz": 44.5, "highest_NQR_line_MHz": 22.3}}}, "ground_state": {"method": "r²SCAN+rVV10", "program": "dft", "energy_above_hull_meV_per_atom": 151, "magnetic_order": "none"}, "notes_on_the_results": {"notes": ["By Löwdin's projections, Cl1's p orbital along the axis of Vzz holds 1.35 electrons, and the two across it 1.92 each on average; Cl2's p orbital along the axis of Vzz holds 1.54 electrons, and the two across it 1.95 each on average. These counts move charge from anions to cations, so they compare only between sites with like neighbours, and to about 0.03 electron. In our tests such counts followed large changes of a gradient, but not always those of about 10%."]}, "run_times": {"this_property": ["r²SCAN+rVV10 single point with electric field gradients (52 atoms, 72 k-points): 14 s on 16 vCPUs (AMD EPYC).", "r²SCAN+rVV10 single point (52 atoms, 72 k-points): 24 s on 16 vCPUs (AMD EPYC).", "Together these used 10 vCPU-minutes."]}}